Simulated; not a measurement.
{"formula": "SrMgSi", "space_group": "Pnma", "property": "dielectric response", "method": {"name": "r²SCAN perturbation theory, at 0 K", "program": "dft", "known_error": "In our tests against measurements, in r²SCAN, electronic permittivities were typically 5% off (81 crystals)."}, "notes": ["The remaining notes are on the crystal's structure and ground state.", "A real form can lie above another if it is made at high pressure or temperature. DFT can also misrank two forms, as r²SCAN puts rutile above anatase, and hcp Co above bcc."], "caution": "Some of these results are doubtful; see the notes after them.", "structure": {"cell": {"a": 7.82, "b": 4.597, "c": 8.476}, "sites": [["Sr", "4c", 0.0139, 0.25, 0.1843], ["Mg", "4c", 0.1427, 0.25, 0.5646], ["Si", "4c", 0.2824, 0.25, 0.8923]], "relaxed_in": "r²SCAN", "starting_structure": "a calculated one from the Materials Project"}, "values": {"static_permittivity": null, "electronic_permittivity": null, "ionic_permittivity": null, "refractive_index": null, "principal_refractive_indices": null, "birefringence": null, "reflectance_below_the_gap": null, "electronic_polarisability_Å3_per_formula_unit": null, "static_permittivity_tensor": null, "electronic_permittivity_tensor": null, "born_charges_e": null, "infrared_active_frequencies_cm-1": null, "permittivity_that_each_adds": null, "other_optical_frequencies_cm-1": null, "highest_polar_longitudinal_frequency_cm-1": null}, "ground_state": {"method": "r²SCAN", "program": "dft", "energy_above_hull_meV_per_atom": 12, "magnetic_order": "none"}, "notes_on_the_results": {"notes": ["The k-mesh may be coarse for the vibrations. It wasn't refined further, since a small error in their forces would change the static permittivity by under 4%.", "The numbers that follow are only as calculated, and are too unsure to count as results. In r²SCAN the least direct gap is only 0.27 eV, under our limit of 0.3 eV, below which the response to a field may not be converged.", "Electronic permittivity ε∞, with the ions held: 14.15 along a, 17.20 along b and 16.39 along c, with a mean of 15.92. Well below the gap and above the vibrations, the mean gives a refractive index of 3.990, and the birefringence is 0.386. The least direct gap is only 0.27 eV in r²SCAN, whose gaps are usually too narrow, so the electronic permittivity and the figures that follow from it may be too large. In our tests r²SCAN's ε∞ was 7% above measurement in GaAs, but 29% in Cu₂O, whose band edge has d states.", "Born charges in e, as means over directions: Sr +2.33, Mg +1.60 (principal values +1.28, +1.64 and +1.88), Si −3.93.", "Static permittivity, with the ions free and the cell held: 25.7 along a, 26.8 along b and 31.1 along c, with a mean of 27.9. Of the 11.9 that the ions add to the mean permittivity, 3.19 comes from the vibration at 154 cm⁻¹ (kinetic energy 56% Si and 35% Sr), 1.65 from that at 222 cm⁻¹ (69% Si and 31% Mg) and 1.61 from that at 273 cm⁻¹ (55% Mg and 45% Si). The lowest vibration that adds 0.1 or more is at 88 cm⁻¹ (91% Sr), and adds 0.12. The polar vibrations' mean frequency, weighted by what each adds and taken over inverse squares, is 173 cm⁻¹.", "Optical vibrations at Γ, without the longitudinal shift, run from 88 to 283 cm⁻¹, and number 33. The lowest optical vibration's kinetic energy is 91% Sr, and the highest one's 57% Mg and 40% Si. With the field that a long polar wave brings, the highest frequency in any direction is 313 cm⁻¹, and that vibration's kinetic energy is 58% Si and 41% Mg.", "The remaining notes are on the crystal's structure and ground state.", "The crystal lies 12 meV per atom above another structure of this formula, one built by analogy with a form of BaMgSi, in space group P4/nmm.", "In r²SCAN, a gap as narrow as this crystal's is often half the real one, or less."]}, "run_times": {"this_property": ["r²SCAN DFPT Γ-point phonons, permittivity and Born charges with their ground state (12 atoms, 128 k-points, 686-point k-mesh for the density and further k-points of its own for the field's response): 1.8 min on 16 vCPUs (AMD EPYC)."]}}